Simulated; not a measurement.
{"formula": "NH4TcO4", "space_group": "I4_1/a", "property": "lattice thermal conductivity", "of": {"temperature_K": 600}, "method": {"name": "the phonons' Boltzmann equation with three-phonon, four-phonon and isotope scattering, and wave-like tunnelling between branches, on forces from r²SCAN+rVV10", "program": "The DFT code, phono3py 4.13 and FourPhonon 1.3, with our own scripts for the force constants", "known_error": "In our tests near 300 K, some in PBEsol, crystals that were too anharmonic for this method or had imaginary modes came out at 0.3 to 4 times the measured value."}, "notes": ["Tc is taken as one isotope, and the defects that radioactive decay leaves in a real crystal, which lower its conductivity, are left out.", "Wavevectors q are in the reciprocal axes of the conventional cell.", "The remaining notes are on the crystal's structure and ground state.", "In a crystal of molecules, the gap in r²SCAN+rVV10 was typically 35 to 45% narrower than by G₀W₀ in our tests."], "caution": "Some of these results are doubtful; see the notes after them.", "structure": {"origin_choice": 2, "cell": {"a": 5.692, "c": 12.951}, "sites": [["N", "4a", 0, 0.25, 0.125], ["H", "16f", 0.1119, 0.1532, 0.1701], ["Tc", "4b", 0, 0.25, 0.625], ["O", "16f", 0.1195, 0.0348, 0.7013]], "relaxed_in": "r²SCAN+rVV10", "starting_structure": "a measured one from the Crystallography Open Database"}, "values": {"conductivity_W_per_m_K": null}, "ground_state": {"method": "r²SCAN+rVV10", "program": "dft", "energy_above_hull_meV_per_atom": 97, "magnetic_order": "none"}, "notes_on_the_results": {"notes": ["The conductivity isn't settled, since at 600 K the calculated widths of its phonons are on average 86.5% of their frequencies, counting none as over 100%, and we trust this perturbation theory only up to 8%. Without four-phonon scattering, whose calculated rates are unsure once they are so high, the mean width would be 18.2%. The fitted force constants give no imaginary phonon.", "Much of the heat would pass by tunnelling between modes, which this method overestimates in a crystal of weakly bound layers, chains or molecules. The solution itself came to 2.81 W/(m K), as a mean over directions. That and the figures below may be far off, and count as no values. In our tests, crystals that were too anharmonic mostly came out at 0.4 to 0.9 times their measured conductivities, but CuI at 4 times. The force constants were fitted to the forces in 70 randomly displaced supercells, with Born charges found by perturbation theory with r²SCAN.", "By direction, the solution came to 2.87 W/(m K) in the plane of a and b, and 2.69 along c. The lowest isn't settled, since much of it is tunnelling between modes, which this method overestimates across weakly bound layers or chains. The middle principal value, 2.87, may be too high, since 99% of it is tunnelling between modes, which this method overestimates across weakly bound chains or molecules.", "The heat capacity is 2.77 MJ/(m³ K). In displacements as large as classical thermal motion's, the cubic forces are 22% of the harmonic ones. The strongest bonds set that figure, which says little of a loosely held atom. Over all the modes, most of which carry little heat, the phonons' widths are on average 86.5% of their frequencies, and would be 18.2% without four-phonon scattering. Four-phonon collisions make 91% of the scattering of those that carry the heat.", "Half of the heat is carried by phonons below 66 cm⁻¹, and nine tenths below 944, in a spectrum that reaches 3406 and whose widest gap runs from 1731 to 3301. Half is carried by free paths of over 0.17 nm, in modes that hold 1.1% of the heat capacity. Half is carried by phonons that are faster than 1.5 km/s, and half by those that live longer than 0.13 ps. These medians follow whichever modes still carry the heat, so more scattering can raise them.", "By frequency, in steps of 100 cm⁻¹ from zero, the shares of the heat are 54, 8, 1, 1, 0, 0, 0, 0, 2 and 35%. By branch, counted from the lowest at each wavevector, the first 6 carry 9, 11, 29, 1, 1 and 2%, and the other 54 together 47%.", "These are the 8 modes with the largest shares of the heat on this mesh of 294 wavevectors, each with its number of equivalent wavevectors, its frequency, speed and lifetime, and their joint share: branch 3 at q = (0, 0, 1/3), ×2, 29 cm⁻¹, 3.2 km/s, 1.3 ps, 20.8%; branch 2 at q = (1/7, 0, 0), ×4, 21 cm⁻¹, 2.5 km/s, 0.23 ps, 4.6%; branch 3 at q = (1/7, 0, 0), ×4, 32 cm⁻¹, 3.5 km/s, 0.09 ps, 3.3%; branch 1 at q = (1/7, 0, 0), ×4, 18 cm⁻¹, 2.1 km/s, 0.13 ps, 1.8%; branch 1 at q = (1/7, 1/7, 0), ×4, 19 cm⁻¹, 2.0 km/s, 0.17 ps, 1.7%; branch 2 at q = (1/7, 0, 1/3), ×8, 27 cm⁻¹, 2.2 km/s, 0.06 ps, 1.5%; branch 3 at q = (1/7, 1/7, 0), ×4, 44 cm⁻¹, 2.6 km/s, 0.09 ps, 1.5%; branch 40 at q = (3/7, 3/7, 2/3), ×8, 935 cm⁻¹, 1.2 km/s, 0.29 ps, 1.1%. The modes nearest Γ also stand for the longer waves that the mesh misses, so their shares, and those of the lowest frequencies, depend on the mesh. The four-phonon rates are sampled at random, so the lifetime and share of a mode that is scattered mostly that way can be far off.", "It would be 15% higher without four-phonon scattering, the same with one isotope of each element, and the same by relaxation times. Tunnelling between modes gives 99% of it, or 2.8 W/(m K), which is left out of the shares of the heat above. In grains of 100 nm, whose walls scatter every phonon, it is 2.81 W/(m K), or 100% as much. That includes 2.8 W/(m K) of tunnelling, which was calculated again with the walls' scattering added to the modes' widths. Of the heat in those grains, tunnelling aside, half is carried below 70 cm⁻¹ and nine tenths below 944, and the lowest three branches carry 48%. Tunnelling isn't calculated again for the mean values without four-phonon scattering and with one isotope of each element, but is held at 2.8 W/(m K).", "By the fitted force constants, the lowest optical mode at Γ is 67 cm⁻¹, moving the atoms mostly perpendicular to c, with 48% of its kinetic energy on Tc, 35% on O and 10% on N; and the lowest mode of the waves that double the cell, at the zone-boundary point q = (0, 0, 1), is 31 cm⁻¹, moving the atoms mostly perpendicular to c, with 49% of its kinetic energy on Tc and 41% on O. Under 40 cm⁻¹ the fit can be off by tens of cm⁻¹, and can hide a weak instability. A mode can be low because its atoms are heavy, so these shares needn't show which atom is held most loosely.", "At 600 K its phonons are strongly damped. Heat then also shifts their frequencies, which is left out, and can change the value by a third or more. The widths and the four-phonon share may be too high, and the conductivity too low, since the crystal has stiff bonds, with phonons up to 3406 cm⁻¹, and where such bonds swing, as in a molecular ion, this method can overstate four-phonon scattering. Hydrogen's zero-point motion is large, and its effect on the force constants is left out. In our test, r²SCAN gave LiH 1.5 times its measured conductivity, and NaH 3 times a pressed pellet's.", "A separate calculation of its harmonic spectrum, by frozen waves, found no imaginary mode at its own wavevectors.", "The remaining notes are on the crystal's structure and ground state.", "Its volume ends 5% smaller than in the measured structure from which it began. The calculation leaves out thermal and zero-point expansion."]}, "run_times": {"this_property": ["Drawing of randomly displaced supercells: 2 s on 4 vCPUs (Intel Xeon).", "r²SCAN+rVV10 single point, 70 runs: from 6 s (60 atoms, 6 k-points) to 23 s (100 atoms, 9 k-points) on 16 vCPUs, summing to 13 min.", "r²SCAN+rVV10 single point, 4 runs (60 atoms, 4 k-points): 11 to 13 s each on 4 vCPUs (Intel Xeon), summing to 48 s.", "r²SCAN DFPT permittivity and Born charges with their ground state (20 atoms, 4×4×4 k-mesh, further k-points of its own for the field's response): 11 s on 16 vCPUs (Intel Xeon).", "phono3py and FourPhonon, phonon Boltzmann transport with three-phonon scattering and randomly sampled four-phonon processes, after a fit of force constants to given forces (20 atoms, 294 three-phonon q-points): 3.5 min on 16 vCPUs (AMD EPYC).", "Together these used 4.4 vCPU-hours."]}}